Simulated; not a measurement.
{"formula": "KCu3Te2", "space_group": "C2/m", "property": "point defect", "of": {"defect": "interstitial H"}, "method": {"name": "DD-RSH-CAM supercell at one k-point, with the atoms held where r²SCAN left them after a search in PBEsol, and corrected for its size", "program": "VASP 6.6.1, with our DFT code for the band gap and the permittivities, our DFT code for the step to the valence-band top, and pydefect 0.10.1 for the correction", "known_error": "Hydrogen's levels were 0.13 eV from measured ones on average in eight semiconductors. Any check of this hybrid's levels against measurement, here or in the notes, used r²SCAN's step from the supercell's highest filled level to the valence-band top. None was repeated with the hybrid's own step, which is used here. That step is calculated in our DFT code, and is taken to be the same in VASP."}, "notes": ["Only its likeliest places were calculated, so a lower one may have been missed. Only the nearest neighbours are listed, so longer bonds may be left out.", "The remaining notes are on the crystal's structure and ground state.", "r²SCAN puts Cu's and Ag's filled d levels too high, so such a compound's gap is typically 0.6 to 1.1 eV too narrow, and can close."], "caution": "Some of these results are doubtful; see the notes after them.", "values": {"host_band_gap_eV": 1.83, "stable_charges": [0, -1], "transition_levels": [{"charges": "0/-1", "above_valence_band_eV": 0.39, "below_conduction_band_eV": 1.44}]}, "structure": {"cell": {"a": 16.455, "b": 4.233, "c": 8.694, "beta": 111.02}, "sites": [["K", "4i", 0.1312, 0, 0.0438], ["Cu", "4i", 0.0863, 0, 0.4147], ["Cu", "4i", 0.3004, 0, 0.5227], ["Cu", "4i", 0.4173, 0, 0.4094], ["Te", "4i", 0.2034, 0, 0.6993], ["Te", "4i", 0.4782, 0, 0.7513]], "relaxed_in": "r²SCAN", "starting_structure": "a measured one from the Crystallography Open Database"}, "ground_state": {"method": "r²SCAN", "program": "our DFT code", "energy_above_hull_meV_per_atom": 20, "magnetic_order": "none"}, "notes_on_the_results": {"notes": ["Charges from +1 to −1 were calculated, in a supercell of 48 atoms whose images lie 9.8 Å apart. There, at one mean-value k-point, away from Γ, VASP relaxed 13 defect structures with PBEsol, and then, with r²SCAN, the best at each charge that the defect held. A relaxation stops, often at its first step in the second functional, once it is predicted to gain under 4 meV more in the first or 8 meV in the second, and that gain is counted. One that runs out of steps may have up to 50 meV left. The size correction (after Kumagai and Oba) uses a static permittivity taken as 10 to 20 by axis. In our DFT code's perturbation theory with r²SCAN a polar vibration is too near zero in frequency to fix the permittivity, and that vibration is taken as real and very soft.", "VASP then ran DD-RSH-CAM on three of the defect's structures and on the perfect cell, with the atoms held. Those are the states that were stable in r²SCAN or might become so, and the hybrid hasn't tested any other charge. The valence-band top is the perfect cell's highest level, moved by DD-RSH-CAM's own step from its k-point to the true top, and the gap of 1.8 eV is DD-RSH-CAM's by our DFT code. These values leave out spin–orbit coupling, which narrows the ground state's gap by 0.06 eV. The step from the perfect cell's highest filled level to the valence-band top is 0.38 eV, by two DD-RSH-CAM runs in our DFT code on r²SCAN's structures: the perfect supercell at its one k-point, and the crystal's own cell on a k-mesh. Having only one k-point shifts that level, usually downwards through the exact exchange, and counting the step from it cancels that error. DD-RSH-CAM's share of exact exchange falls from 100% at short range to 12% at long range, which is the inverse of the crystal's electronic permittivity, and is half way between at 0.4 Å. In our tests DD-RSH-CAM gives Cu₂O its measured gap, but makes those of CuCl, CuBr and CuI 0.5 to 0.8 eV too wide.", "As the Fermi level rises through the gap, the defect's charge goes from 0 to −1. (0/−1) lies 0.39 eV above the valence-band top and 1.44 eV below the conduction-band bottom. No positive state was found to be stable in the gap (though the crossing (+1/0) lies only 0.11 eV inside the valence band).", "Counting from the valence-band top, the study from r²SCAN's energies, in HSE06's gap of 1.4 eV, has (0/−1) at 0.18 eV. That puts (0/−1) 1.17 eV below HSE06's conduction-band bottom.", "At a charge of 0, with one unpaired electron and 67% of the atoms' spin on three Cu, two Te and one H, it has 3 Cu at 1.68 to 1.75 Å. At a charge of −1, it has 4 Cu at 1.75 to 1.82 Å, and 5 Cu atoms have moved 0.6 to 0.7 Å towards it.", "At a charge of −1 at least one starting structure didn't settle, or rearranged the whole cell, and is left out."]}, "run_times": {"this_property": ["Our DFT code, r²SCAN DFPT permittivity and Born charges with their ground state (12 atoms, 96 k-points, further k-points of its own for the field's response): 67 s on 16 vCPUs (AMD EPYC).", "Our DFT code, RPA@r²SCAN dielectric matrix at one q-point with its ground state (12 atoms, 3 k-points, 1,179 empty bands, 150 eV screening cutoff): 54 s on 16 vCPUs (Intel Xeon).", "Our DFT code, DD-RSH-CAM single point (12 atoms, 60 k-points): 2.0 min on 16 vCPUs (AMD EPYC).", "Our DFT code, DD-RSH-CAM's screened stand-in single point with band energies (12 atoms, 60 k-points, bands at 3 k-points): 2.6 min on 16 vCPUs (AMD EPYC).", "Our DFT code, r²SCAN single point (12 atoms, 36 k-points): 8 s on 4 vCPUs (Intel Xeon 6975P-C).", "Our DFT code, HSE06 single point with band energies (12 atoms, 60 k-points, bands at 3 k-points): 1.7 min on 16 vCPUs (AMD EPYC 9R45).", "Our DFT code, HSE06 single point (12 atoms, 60 k-points): 71 s on 16 vCPUs (AMD EPYC 9R45).", "Our DFT code, r²SCAN single point with band energies (12 atoms, 80 k-points, bands at 4 k-points): 5 s on 16 vCPUs (Intel Xeon).", "Our DFT code, r²SCAN DFPT Γ-point phonons, permittivity and Born charges with their ground state (12 atoms, 96 k-points, further k-points of its own for the field's response): 2.1 min on 16 vCPUs (Intel Xeon).", "pydefect, finite-size charge corrections, 15 runs: 2 to 3 s each on 4 vCPUs, summing to 39 s.", "Our DFT code, DD-RSH-CAM single point of the perfect supercell for the step to the valence-band top (48 atoms, 1 k-point): 50 s on 16 vCPUs (Intel Xeon).", "Our DFT code, DD-RSH-CAM single point with band edges for the step to the valence-band top (12 atoms, 72 k-points): 75 s on 16 vCPUs (Intel Xeon).", "Its runs, timed or not, include those on the perfect crystal, and the semilocal search for the defect's structures."]}}